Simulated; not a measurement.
{"formula": "BaAg4As3", "space_group": "P4/mmm", "property": "Bader charges", "method": {"name": "r²SCAN, with Bader's analysis of the density", "program": "our DFT code", "known_error": "In our tests on over 100 crystals, our DFT code's and VASP's mean charges of an element differed by 0.01 e in the median, and by about 0.3 e at most, in perchlorates, where our DFT code's match a calculation with all the electrons."}, "notes": ["Sites are numbered by element in the order of the structure's list, and are given only where an element's atoms differ by 0.05 e or more.", "A Bader charge is not an oxidation state: in a salt it's usually smaller, and in an alloy it also counts how the atoms share the space.", "Our own script averages the atoms' charges, and gives any maximum of the density on a bond between two like atoms of a non-metal or metalloid to those atoms.", "Electrons between the atoms, as in an electride, count as an atom's unless the density has a maximum there."], "values": {"mean_charges_e": {"Ba": 1.33, "Ag": 0.09, "As": -0.56}, "charges_of_unlike_sites_e": {"As1": -0.47, "As2": -0.61}, "mean_basin_volumes_Å3": {"Ba": 25.8, "Ag": 20.5, "As": 23.4}}, "structure": {"cell": {"a": 4.587, "c": 8.46}, "sites": [["Ba", "1a", 0, 0, 0], ["Ag", "4i", 0, 0.5, 0.3262], ["As", "1b", 0, 0, 0.5], ["As", "2h", 0.5, 0.5, 0.1467]], "relaxed_in": "r²SCAN", "starting_structure": "a calculated one from the Alexandria database"}, "ground_state": {"method": "r²SCAN", "program": "our DFT code", "energy_above_hull_meV_per_atom": 57, "magnetic_order": "none"}, "run_times": {"this_property": ["Our DFT code, r²SCAN single point with Bader charges (8 atoms, 486 k-points): 22 s on 4 vCPUs (AMD EPYC)."]}}